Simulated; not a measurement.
{"material": "amorphous Hf₆₈Lu₃₂ oxynitride with 50% N", "nominal_atomic_percent": {"Hf": 27.51, "Lu": 12.94, "N": 29.77, "O": 29.77}, "how_its_cells_were_made": "The learned potential PET-MAD-S 1.6 cooled 6 melts of about 100 atoms (starting temperature 4300 to 4500 K) at 96 to 890 K/ps, with its pressure corrected to DFT's, to 45% of their starting temperature, and then to 300 K in a few ps. VASP, in r²SCAN+rVV10 without spin, then relaxed each glass's atoms and volume at 0 K. Springs kept the hot anions from pairing. So fast a quench leaves more disorder than a real glass has, and the composition may really crystallise or unmix.", "cell": "Number 5 of 6. One cell's values scatter about the glass's.", "atoms_in_the_cell": {"Hf": 27, "Lu": 13, "N": 29, "O": 30}, "structure": {"method": "A learned potential's quench, last relaxed in r²SCAN+rVV10 by our DFT code.", "cubic_cell_side_angstrom": 11.058, "positions_angstrom": {"Hf": [[6.0, 2.69, 5.78], [8.63, 5.62, 5.77], [3.29, 2.49, 0.2], [3.91, 2.51, 8.13], [5.33, 0.04, 10.64], [6.34, 10.09, 4.81], [3.6, 5.52, 8.47], [6.95, 10.99, 7.92], [1.23, 7.04, 7.07], [3.53, 4.87, 2.29], [8.33, 7.86, 2.1], [3.11, 10.8, 2.41], [5.37, 7.96, 7.38], [3.77, 7.79, 10.59], [8.03, 10.9, 2.16], [0.53, 10.73, 4.12], [0.66, 4.05, 10.88], [0.34, 10.15, 7.96], [5.29, 7.82, 2.22], [0.46, 3.7, 5.34], [7.6, 2.33, 0.3], [5.65, 2.22, 2.68], [8.75, 8.37, 7.2], [1.57, 10.97, 10.86], [6.43, 4.94, 3.66], [0.89, 2.17, 8.41], [9.16, 10.89, 10.25]], "Lu": [[9.26, 4.82, 2.51], [5.94, 5.25, 0.01], [2.75, 2.09, 4.47], [3.57, 5.21, 5.46], [9.16, 0.87, 5.47], [11.06, 7.01, 4.13], [7.11, 8.39, 10.2], [2.97, 8.55, 4.85], [8.85, 2.64, 8.26], [10.91, 1.68, 1.99], [3.28, 10.83, 6.79], [0.47, 7.82, 10.4], [9.14, 5.41, 9.43]], "N": [[0.57, 1.99, 4.18], [10.14, 7.23, 6.09], [4.67, 4.05, 7.18], [9.59, 0.12, 3.44], [1.19, 10.95, 1.97], [8.4, 9.75, 8.75], [6.92, 9.1, 3.07], [6.37, 1.04, 4.27], [1.9, 0.25, 8.61], [4.81, 9.34, 5.96], [8.46, 9.44, 0.68], [4.81, 3.57, 4.19], [7.46, 1.14, 9.6], [7.84, 10.09, 6.15], [6.99, 6.86, 1.05], [5.1, 6.59, 9.4], [2.67, 10.95, 4.58], [6.34, 0.91, 1.21], [1.12, 1.92, 10.91], [4.0, 6.53, 1.07], [7.23, 4.2, 5.31], [3.51, 0.3, 0.36], [2.6, 3.58, 9.4], [3.69, 6.87, 6.93], [7.26, 3.64, 2.24], [9.1, 1.16, 0.83], [5.54, 9.67, 8.88], [10.13, 4.83, 4.5], [4.74, 3.76, 1.15]], "O": [[10.98, 9.93, 10.14], [10.97, 8.12, 8.35], [7.67, 4.1, 10.22], [4.73, 6.31, 3.68], [10.83, 5.87, 10.63], [3.91, 9.02, 2.96], [10.59, 2.54, 6.78], [5.19, 9.01, 0.44], [7.15, 7.26, 6.56], [7.63, 1.75, 6.8], [2.39, 2.12, 6.75], [10.57, 3.54, 9.29], [2.17, 8.86, 0.04], [7.91, 6.35, 3.74], [10.28, 0.88, 8.66], [1.86, 6.73, 5.06], [5.04, 1.1, 7.08], [1.86, 9.06, 6.83], [2.1, 4.09, 1.23], [10.08, 6.85, 2.18], [8.87, 4.68, 7.5], [2.2, 4.26, 4.11], [1.53, 4.98, 6.92], [4.78, 1.92, 9.9], [3.59, 1.73, 2.51], [10.38, 3.66, 1.25], [8.27, 7.19, 8.94], [10.77, 10.66, 6.11], [0.96, 8.83, 3.89], [2.18, 6.84, 9.28]]}}, "density": {"method": "The volume that VASP's r²SCAN+rVV10 gave after the learned potential's quench.", "known_error": "It was 4% from the measured density (root mean square) in 45 oxide glasses and dense films.", "g_per_cm3": 9.8}, "thermal_conductivity": {"method": "Calculated by the harmonic theory of Allen and Feldman, in r²SCAN+rVV10 without spin, by our plane-wave PAW DFT code. That relaxed the cell's atoms again at its volume, to 0.003 eV/Å, and found its force constants by perturbation theory, at 500 eV and Γ. They were interpolated to 4×4×4 wavevectors, with the long-ranged forces of the Born charges. A mode's diffusivity sums its couplings to the others by the heat flux, and we gave that sum's delta function a Gaussian's standard deviation of 1 meV, which is four spacings of the lower half of the modes. The modes have Bose–Einstein statistics, and the structure is frozen at every temperature. Anharmonicity, the long free paths of sound waves, any electrons' heat and a film's interfaces are left out.", "known_error": "It usually reads low, and it failed its check on films. For about 55 bulk oxide glasses at room temperature, it gave a median 0.8 of the measured value, and 0.65 to 1.1 for eight in ten. About a quarter of those were measured as diffusivities, which we multiplied by our own heat capacities. For 19 oxide and nitride films the median was 0.8 too, but that range was 0.5 to 1.6, and it predicted the changes between one laboratory's films no better than assuming none. In–Zn and In–Ga–Zn oxides read 0.45 to 0.75, and no oxide of Hf or Zr could be checked. Other temperatures are nearly unchecked, and the cold values can be much lower still, as Si₃N₄'s was at 100 K.", "at_300_k_w_per_m_k": 0.74, "along_x_y_and_z_at_300_k_w_per_m_k": [0.66, 0.801, 0.758], "by_temperature_w_per_m_k": {"100 K": 0.387, "150 K": 0.516, "200 K": 0.615, "250 K": 0.688, "300 K": 0.74, "400 K": 0.805, "500 K": 0.841, "600 K": 0.862}}, "dielectric_response": {"method": "Perturbation theory in r²SCAN+rVV10 by our DFT code, on a shifted 2×2×2 mesh, with the ions' part from the harmonic modes at Γ. One soft mode can dominate that part in a cell.", "known_error": "These weren't themselves checked against measurements. In 356 oxide cells both constants were a median 2% above those of a method in VASP, whose static constant erred by about 25% against measured oxides. That one was 1.6 to 1.8 times too high for five of nine films with much La or Zr, and only 0.4 to 0.6 of the four highest measured constants, those of Nb₂O₅, SrTa₂O₆, LaLuO₃ and a bismuth borate.", "electronic_dielectric_constant": 5.74, "static_dielectric_constant": 24.1, "mean_born_charges_e": {"Hf": 4.69, "Lu": 3.67, "N": -3.24, "O": -2.68}}, "notes_on_the_results": {"remarks": ["1 of the 6 melts showed Bragg peaks at first, and ended amorphous only when cooled again, faster."]}, "run_times": ["r²SCAN+rVV10 relaxation, perturbation theory with a field and Allen–Feldman sums in our DFT code (99 atoms): 1,096 s on 16 vCPUs (AMD EPYC)."]}